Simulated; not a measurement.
{"formula": "Ti", "space_group": "P6_3/mmc", "property": "relaxed structure and ground state", "method": {"name": "BLYP", "program": "dft", "in_general": "The crystal is relaxed with density functional theory in a plane-wave PAW code, using BLYP, a GGA functional, with spin. DFT starts from a learned potential's guess (PET-MAD or PET-OMat) where that lies near the starting structure, and from the starting structure too where the guess goes far. A few collinear magnetic orders are tried wherever a moment survives, and the relaxation keeps the starting symmetry unless such an order lowers it. All this is at 0 K, for perfectly ordered crystals, without zero-point energy, spin–orbit coupling, a Hubbard U or long-range dispersion forces."}, "structure": {"cell": {"a": 2.962, "c": 4.682}, "sites": [["Ti", "2c", "1/3", "2/3", 0.25]], "relaxed_in": "BLYP", "starting_structure": "a measured one from the Crystallography Open Database", "before_relaxation": {"space_group": "P6_3/mmc", "cell": {"a": 2.95, "c": 4.686}, "sites": [["Ti", "2c", "1/3", "2/3", 0.25]]}}, "values": {"volume_Å3_per_atom": 17.79, "density_g_per_cm3": 4.47, "formation_energy_eV_per_atom": 0.0, "band_gap_eV": 0.0, "magnetic_order": "none"}, "measured": ["Measured at an unlisted temperature: a = 2.950 Å and c = 4.686 Å (Acta Geologica Sinica 87, 1275, 2013; COD 9017383). The relaxed volume is 0.7% larger."], "notes_on_the_results": {"notes": ["Relaxed Ti: space group P6_3/mmc, 2 atoms in the primitive cell, 17.79 Å³ per atom, 4.47 g/cm³", "Neighbours: Ti has 12 Ti (6 at 2.90 and 6 at 2.96 Å) [anticuboctahedron].", "Formation energy: 0.000 eV per atom, from hcp Ti (space group P6_3/mmc).", "Magnetism: no moments. No lower state came from starting with parallel or opposed spins.", "Band gap (BLYP): none, so it is a metal. The density of states at the Fermi level, averaged over about 0.1 eV, is 1.03 per eV per atom."]}, "run_times": {"this_calculation": ["BLYP single point, 6 runs: from 1 s (2 atoms, 320 k-points, spin-polarised) to 23 s (4 atoms, 882 k-points, spin-polarised, light settings) on 4 vCPUs, summing to 38 s.", "BLYP relaxation, 2 runs (2 atoms): 6 s (3,179 k-points, 6 steps) and 7 s (6,776 k-points, 4 steps) on 4 vCPUs (AMD EPYC).", "BLYP single point with band energies (2 atoms, 1,521 k-points, bands at 424 k-points): 3 s on 4 vCPUs (AMD EPYC).", "Together these used 3.6 vCPU-minutes."]}}